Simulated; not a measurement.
{"formula": "Ta6W5Ga", "space_group": "Immm", "property": "orbital make-up of the electronic states", "method": {"name": "r²SCAN, with Löwdin's projections of the states", "program": "our DFT code", "known_error": "In our tests on 61 crystals, our DFT code and VASP agreed within 0.05 eV on a centre and 1 point on a share nine times in ten, but another choice of orbitals often changes a share by 10 to 60% of itself, and typically moves a centre by 0.1 eV, or by 0.3 for an early metal's d and 0.7 for a metal's p."}, "notes": ["Our DFT code projects the states on free atoms' orbitals, made orthogonal by Löwdin's method, and our own script averages over energy, so counts and shares are approximate.", "A shell's centre is the mean energy of the middle 80% of its filled states, over all its element's atoms, and its marks are the means around their 10% and 90% points. Its count includes its share of the bonds, so a formally empty shell has one too.", "Energies are from the Fermi level, and states are counted down to −17 eV. A shell may have gaps between its marks, so its centre is a mean and needn't be a level. Weight in a distant band can pull a mark far out, and the centre too.", "Densities of states are of both spins, and are converged to about 5%, except beside narrow peaks and in dips. Those at the Fermi level are averaged over about 0.1 eV, so beside a steep edge they take in its tail.", "The rest of the states lies in shells that aren't named, such as most elements' outer s, or in no orbital, as between the atoms. Most metals' empty p shells aren't projected on, so their neighbours' counts and shares take in part of that weight.", "These states are calculated without spin–orbit coupling, which would split Ta 5d and W 5d."], "structure": {"cell": {"a": 4.548, "b": 6.451, "c": 13.719}, "sites": [["Ta", "4g", 0, 0.2438, 0], ["Ta", "8l", 0, 0.2524, 0.3324], ["W", "2b", 0, 0.5, 0.5], ["W", "4i", 0, 0, 0.1679], ["W", "4j", 0.5, 0, 0.3385], ["Ga", "2c", 0.5, 0.5, 0]], "relaxed_in": "r²SCAN", "starting_structure": "a calculated one from the Alexandria database"}, "values": {"filled_shells": {"Ta 5d": {"electrons_per_atom": 4.0, "centre_eV": -2.25, "lower_mark_eV": -4.5, "upper_mark_eV": -0.5}, "W 5d": {"electrons_per_atom": 5.0, "centre_eV": -2.1, "lower_mark_eV": -4.2, "upper_mark_eV": -0.6}, "Ga 4s": {"electrons_per_atom": 1.1, "centre_eV": -7.41, "lower_mark_eV": -8.8, "upper_mark_eV": -2.9}, "Ga 4p": {"electrons_per_atom": 2.5, "centre_eV": -3.26, "lower_mark_eV": -5.9, "upper_mark_eV": -0.9}}, "states_at_the_fermi_level_per_eV_per_atom": 0.61, "mean_states_per_eV_per_atom_in_ranges_from_the_fermi_level": {"−1.5 to 0 eV": 1.09, "−0.3 to 0 eV": 0.76, "0 to 0.3 eV": 0.53, "0 to 1.5 eV": 0.4}, "shares_at_the_fermi_level_percent": {"Ta 5d": 40, "W 5d": 37, "Ga 4p": 4, "Ga 4s": 1, "the rest": 19}, "states_at_the_fermi_level_per_eV_per_atom_of_its_element": {"Ta 5d": 0.49, "W 5d": 0.55, "Ga 4s": 0.049, "Ga 4p": 0.27}}, "ground_state": {"method": "r²SCAN", "program": "our DFT code", "energy_above_hull_meV_per_atom": 57, "magnetic_order": "none"}, "notes_on_the_results": {"notes": ["Within 1.5 eV of the Fermi level the density of states, per eV and atom and averaged over about 0.1 eV, is highest (1.29) at −1.15 eV. It stays above half of that from −2.58 to −0.03 eV, which reaches beyond those 1.5 eV. Within 1.5 eV of the Fermi level it is lowest (0.28) at +0.60 eV."]}, "run_times": {"this_property": ["Our DFT code, r²SCAN single point with density of states (12 atoms, 8×8×8 k-mesh, 15×15×15 k-mesh for the density of states): 66 s on 16 vCPUs (AMD EPYC)."]}}